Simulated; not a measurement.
{"formula": "Ag2GaSn", "space_group": "P2_1/m", "property": "plasma frequency and Fermi velocity", "method": {"name": "r²SCAN", "program": "The DFT code and BoltzTraP2 26.3.1", "known_error": "In our tests on 28 metals, its plasma frequencies missed the measured ones by 13% in the median and were mostly too high, most of all in the magnets Fe and FeSn, at 1.7 and 2.6 times the measured."}, "notes": ["BoltzTraP2 interpolated the bands from 7257 irreducible k-points. The sums over the Fermi surface are at 300 K, without spin–orbit coupling. The plasma frequency is Drude's, unscreened. All electrons are taken to have one mean free path λ, which isn't calculated. Correlations that make electrons heavier are left out.", "The remaining notes are on the crystal's structure and ground state.", "r²SCAN puts grey tin, the reference for Sn, about 0.1 eV per atom too far below white tin, the metal (against the real difference in Mehl et al., arXiv:2010.07168). So a metal's formation energy can be about 0.1 eV too high for each Sn atom, as our fit to measured intermetallics also finds, with a wide scatter. That changes its energy above the hull only where elemental Sn is a competing phase."], "values": {"plasma_frequency_eV": 6.47, "rms_fermi_velocity_1e5_m_per_s": 10.3, "resistivity_times_mean_free_path_1e-16_ohm_m2": 12.7, "lowest_plasma_frequency_eV": 5.76, "highest_plasma_frequency_eV": 6.92, "resistivity_times_mean_free_path_along_best_axis_1e-16_ohm_m2": 10.9, "resistivity_times_mean_free_path_along_worst_axis_1e-16_ohm_m2": 15.9}, "structure": {"cell": {"a": 4.516, "b": 5.581, "c": 6.682, "beta": 105.65}, "sites": [["Ag", "4f", 0.221, 0.0012, 0.2156], ["Ga", "2e", 0.6681, 0.25, 0.1114], ["Sn", "2e", 0.2028, 0.25, 0.6018]], "relaxed_in": "r²SCAN", "starting_structure": "a calculated one from the Alexandria database"}, "ground_state": {"method": "r²SCAN", "program": "dft", "energy_above_hull_meV_per_atom": 95, "magnetic_order": "none"}, "notes_on_the_results": {"notes": ["The plasma frequency is 6.92 eV along b, 6.67 at 21° from [10−1] and 5.76 at 2° from [101], with a root mean square of 6.47. On their own k-mesh, these sums have 0.31 states per eV and atom at the Fermi level.", "The resistivity times λ is 10.9 × 10⁻¹⁶ Ω m² along b, 12.1 at 21° from a and 15.9 at 2° from [101], with a harmonic mean of 12.7."]}, "run_times": {"this_property": ["r²SCAN single point with band energies, 15 runs (8 atoms, 270 k-points): from 8 s (bands at 126 k-points) to 30 s (bands at 1,210 k-points) on 16 vCPUs (AMD EPYC), summing to 4.8 min.", "BoltzTraP2, band interpolation and Boltzmann transport, 4 runs (8 atoms): from 14 s (8 bands, 363 irreducible k-points) to 46 s (8 bands, 2,619 irreducible k-points) on 4 vCPUs (AMD EPYC), summing to 93 s.", "BoltzTraP2, band interpolation and Boltzmann transport (8 atoms, 8 bands, 7,257 irreducible k-points): 2.4 min on 32 vCPUs (AMD EPYC).", "Together these used 2.7 vCPU-hours."]}}